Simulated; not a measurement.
{"formula": "FrNaS", "space_group": "P4/nmm", "property": "refractive index and optical absorption", "method": {"name": "r²SCAN+rVV10 by independent particles, moved to HSE06's gap, without excitons, local fields, phonons or spin–orbit coupling", "program": "dft", "known_error": "In our tests on 54 crystals with direct gaps over 1.2 eV, it missed the refractive index measured below the gap by 3% on average, while Abbe numbers were about a quarter too high, and absorption near the edge was often only half the measured."}, "notes": ["The onsets share the error of HSE06's gap. In our tests on 150 semiconductors to which it gave 1 to 4 eV, HSE06 missed the measured gap by 0.3 eV on average, and was up to about 1 eV too narrow in ionic ones.", "The remaining notes are on the crystal's structure and ground state.", "Rough estimates, from structures that learned potentials relaxed, put some other structures of this formula higher, and DFT didn't calculate them.", "Nearly all the compounds of Fr from which the hull is built are copies of like elements' compounds, so a missing competing phase is likelier than usual.", "The gap in r²SCAN+rVV10 is typically 20 to 30% too narrow, by our tests."], "caution": "Some of these results are doubtful; see the notes after them.", "values": {"refractive_index_at_long_wavelengths": 1.99, "electronic_permittivity": 3.98, "refractive_index_at_589_nm": 2.08, "refractive_index_at_589_nm_by_polarisation": {"across c": 2.08, "along c": 2.09}, "birefringence_at_long_wavelengths": 0.009, "birefringence_at_589_nm": 0.007, "abbe_number": 14, "onset_of_direct_absorption_at_1_per_μm_eV": 3.17, "onset_above_band_gap_eV": 0.14, "onset_of_direct_absorption_at_10_per_μm_eV": 4.12, "direct_absorption_at_589_nm_per_μm": 0, "efficiency_of_an_ideal_solar_cell_0.5_μm_thick_by_direct_absorption_percent": 2.8}, "structure": {"origin_choice": 2, "cell": {"a": 4.8, "c": 7.976}, "sites": [["Fr", "2c", 0.25, 0.25, 0.351], ["Na", "2a", 0.75, 0.25, 0], ["S", "2c", 0.25, 0.25, 0.8138]], "relaxed_in": "r²SCAN+rVV10", "starting_structure": "a guess, made by putting other elements into another crystal's structure, with its cell estimated from like compounds, by learned potentials and a fit to DFT's volumes"}, "ground_state": {"method": "r²SCAN+rVV10", "program": "dft", "energy_above_hull_meV_per_atom": 0, "magnetic_order": "none"}, "notes_on_the_results": {"notes": ["Every transition is moved up by 0.42 eV, which makes the least direct gap 3.14 eV, as in HSE06. The band gap in HSE06 is 3.03 eV, and without phonons nothing is absorbed between the two.", "The transition across r²SCAN+rVV10's least direct gap, at Γ, is allowed: its Kane energy 2|p|²/m is 4.59 eV, as a mean over polarisations (6.9 across c and 0.00 along c). That is summed over the 2 transitions within about 0.03 eV of the lowest.", "Some polarisation reaches 1 per μm at 3.16 eV, and at 3.31 eV all of them do, a spread of 0.16 eV. By axis, it is first reached at 3.16 eV across c and 3.31 eV along c.", "Up to 10 eV, the mean ε₂, smoothed by 0.1 eV, has a peak of 6.4 at 5.7 eV.", "Sunlight (AM1.5G) offers 1.7 mA/cm² above the band gap of 3.03 eV, of which a film 500 nm thick on a mirror, with no reflection at its front, absorbs 1.1 by direct transitions. With only the radiative loss of a perfect absorber with that gap, a film's efficiency would be 2.8%.", "Spin–orbit coupling, which is left out, narrows the least direct gap by 0.08 eV, and may move the onsets by as much."]}, "run_times": {"this_property": ["HSE06 single point with band energies (6 atoms, 75 k-points, bands at 6 k-points): 20 s on 16 vCPUs (Intel Xeon).", "r²SCAN+rVV10 single point with independent-particle optics, 2 runs (6 atoms, 96 k-points): 23 s (1 k-point for the optics, 14 empty bands) and 1.8 min (33 empty bands, k·p interpolation between the k-points) on 4 vCPUs (Intel Xeon).", "Together these used 14 vCPU-minutes."]}}